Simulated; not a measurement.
{"formula": "Y2Pd4AlSn", "space_group": "P-3m1", "property": "electric field gradients and quadrupole couplings", "method": {"name": "r²SCAN", "program": "our DFT code", "known_error": "In our tests on 74 crystals, 83 quadrupole couplings of various elements lay typically 10% from the measured ones, and within 25% four times in five, though small ones can be far off."}, "notes": ["The gradients are for atoms at rest. Vzz is the tensor's principal value of largest size. A coupling is the size of eQVzz/h, for the isotope's tabulated quadrupole moment Q (Stone, IAEA, INDC(NDS)-0833, 2021). A site's number counts its element's sites in the structure's order.", "Spin–orbit coupling is left out, which can move the gradients at and beside Sn. In our tests it moved some heavy elements' by next to nothing, and Bi's in Bi₂Se₃ by over half."], "caution": "Some of these results are doubtful; see the notes after them.", "values": {"sites": {"Y": {"Vzz_1e21_V_per_m2": -4.37, "asymmetry": 0.0}, "Pd1": {"Vzz_1e21_V_per_m2": null}, "Pd2": {"Vzz_1e21_V_per_m2": 0.61, "asymmetry": 0.0, "isotope": "105Pd", "quadrupole_coupling_size_MHz": 9.78, "highest_NQR_line_MHz": 2.93}, "Al": {"Vzz_1e21_V_per_m2": 3.6, "asymmetry": 0.0, "Vzz_axis": "along c", "isotope": "27Al", "quadrupole_coupling_size_MHz": 12.8, "highest_NQR_line_MHz": 3.83}, "Sn": {"Vzz_1e21_V_per_m2": 14.0, "asymmetry": 0.0}}}, "structure": {"cell": {"a": 4.456, "c": 9.069}, "sites": [["Y", "2d", "1/3", "2/3", 0.2467], ["Pd", "2d", "1/3", "2/3", 0.5894], ["Pd", "2d", "1/3", "2/3", 0.9247], ["Al", "1a", 0, 0, 0], ["Sn", "1b", 0, 0, 0.5]], "relaxed_in": "r²SCAN", "starting_structure": "a calculated one from the Open Quantum Materials Database"}, "ground_state": {"method": "r²SCAN", "program": "our DFT code", "energy_above_hull_meV_per_atom": 43, "magnetic_order": "none"}, "notes_on_the_results": {"notes": ["In 10²¹ V/m², Vzz comes out as −0.56 (asymmetry 0.00) at Pd1. That isn't given as a value, since it changes much with the k-points.", "By Löwdin's projections, Al's p orbital along the axis of Vzz holds 0.66 electrons, and the two across it 0.83 each on average. These counts move charge from anions to cations, so they compare only between sites with like neighbours, and to about 0.03 electron. In our tests an imbalance of under 0.2 electron followed the gradient poorly.", "The gradient at Pd2 is what is left of large parts that cancel. In our repeats of gradients over 0.3 × 10²¹ V/m² that passed our other checks, our DFT code's and VASP's sizes differed by over a quarter at 3 of 36 sites of Pd and 12 of 55 of Pt.", "At Y, Pd2 and Sn, a coarser mesh of k-points may change the gradient by up to a quarter, or by 0.04 × 10²¹ V/m² where it is small."]}, "run_times": {"this_property": ["Our DFT code, r²SCAN single point with electric field gradients, 2 runs (8 atoms): 12 s (1,372 k-points) and 16 s (2,916 k-points) on 16 vCPUs (AMD EPYC).", "Our DFT code, r²SCAN single point (8 atoms, 726 k-points): 20 s on 4 vCPUs (AMD EPYC).", "Together these used 8.8 vCPU-minutes."]}}